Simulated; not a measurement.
{"formula": "TaFeRuPt", "space_group": "Pmmm", "property": "orbital make-up of the electronic states", "method": {"name": "r²SCAN, with Löwdin's projections of the states", "program": "our DFT code", "known_error": "In our tests on 61 crystals, our DFT code and VASP agreed within 0.05 eV on a centre and 1 point on a share nine times in ten, but another choice of orbitals often changes a share by 10 to 60% of itself, and typically moves a centre by 0.1 eV, or by 0.3 for an early metal's d and 0.7 for a metal's p."}, "notes": ["Our DFT code projects the states on free atoms' orbitals, made orthogonal by Löwdin's method, and our own script averages over energy, so counts and shares are approximate.", "A shell's centre is the mean energy of the middle 80% of its filled states, over all its element's atoms, and its marks are the means around their 10% and 90% points. Its count includes its share of the bonds, so a formally empty shell has one too.", "Energies are from the Fermi level, and states are counted down to −12 eV, or −17 for Ta 5d. A shell may have gaps between its marks, so its centre is a mean and needn't be a level. Weight in a distant band can pull a mark far out, and the centre too.", "Densities of states are of both spins, and are converged to about 5%, except beside narrow peaks and in dips. Those at the Fermi level are averaged over about 0.1 eV, so beside a steep edge they take in its tail.", "The rest of the states lies in shells that aren't named, such as most elements' outer s, or in no orbital, as between the atoms. Most metals' empty p shells aren't projected on, so their neighbours' counts and shares take in part of that weight.", "These states are calculated without spin–orbit coupling, which would split Pt 5d and Ta 5d.", "The remaining notes are on the crystal's structure and ground state.", "r²SCAN puts the magnetic metals Cr, Fe and Co too low in energy beside many of their compounds, so one that has been made can seem unstable, most of all where that element is among its competing phases.", "r²SCAN can give a metal moments that are too large, or that the real one lacks, and can choose the wrong order."], "structure": {"cell": {"a": 3.713, "b": 3.845, "c": 4.071}, "sites": [["Ta", "1a", 0, 0, 0], ["Fe", "1g", 0, 0.5, 0.5], ["Ru", "1f", 0.5, 0.5, 0], ["Pt", "1d", 0.5, 0, 0.5]], "relaxed_in": "r²SCAN", "starting_structure": "a calculated one from the Alexandria database"}, "values": {"filled_shells": {"Ta 5d": {"electrons_per_atom": 3.9, "centre_eV": -3.29, "lower_mark_eV": -5.9, "upper_mark_eV": -0.8}, "Fe 3d": {"electrons_per_atom": 6.6, "centre_eV": -2.78, "lower_mark_eV": -5.1, "upper_mark_eV": -0.6}, "Ru 4d": {"electrons_per_atom": 7.4, "centre_eV": -2.61, "lower_mark_eV": -5.4, "upper_mark_eV": -0.7}, "Pt 5d": {"electrons_per_atom": 8.9, "centre_eV": -4.24, "lower_mark_eV": -5.8, "upper_mark_eV": -1.6}}, "states_at_the_fermi_level_per_eV_per_atom": 0.44, "mean_states_per_eV_per_atom_in_ranges_from_the_fermi_level": {"−1.5 to 0 eV": 0.95, "−0.3 to 0 eV": 0.6, "0 to 0.3 eV": 0.35, "0 to 1.5 eV": 0.61}, "shares_at_the_fermi_level_percent": {"Fe 3d": 38, "Ru 4d": 25, "Ta 5d": 15, "Pt 5d": 9, "the rest": 12}, "states_at_the_fermi_level_per_eV_per_atom_of_its_element": {"Ta 5d": 0.27, "Fe 3d": 0.67, "Ru 4d": 0.43, "Pt 5d": 0.15}}, "ground_state": {"method": "r²SCAN", "program": "our DFT code", "energy_above_hull_meV_per_atom": 40, "magnetic_order": "ferromagnetic"}, "notes_on_the_results": {"notes": ["Within 1.5 eV of the Fermi level the density of states, per eV and atom and averaged over about 0.1 eV, is highest (1.27) at −0.60 eV. Within 1.5 eV of the Fermi level it is lowest (0.34) at +0.20 eV."]}, "run_times": {"this_property": ["Our DFT code, r²SCAN single point with density of states (4 atoms, 810 k-points, 4,896-point k-mesh for the density of states, spin-polarised): 28 s on 16 vCPUs (AMD EPYC)."]}}